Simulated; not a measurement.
{"series": "Crystals of M(C11H19O4)2(NEt2)2 (C11H19O4 is CC(C)(C)OC(=O)C=C([O-])OC(C)(C)C; NEt2 is CC[N-]CC)", "what_changes": "the metal M, or the crystal's form", "about": "These values are gathered from the members' own records, and the series may have further members that aren't given here. A pair of members is compared in the methods that have both. The methods disagree on it if two put it in opposite orders, each by more than any stated margin, and it's otherwise too close to tell if one is within that margin. Signs are counted likewise. A percentage is null where the mean size is within the margin. Agreement between methods doesn't show that they're right.", "quantities": [{"quantity": "the static energy of sublimation, in kJ/mol", "methods_and_checks": ["Plane-wave PAW DFT in VASP 6.6.1, at 520 eV, without spin–orbit coupling. rev-vdW-DF2 relaxed the crystal, with its cell and in its starting symmetry unless a mode at Γ proved clearly unstable, and the free molecule. r²SCAN-D4, r²SCAN+rVV10 and, in all but the dearest crystals, PBE0-D4 are single points on those structures. The compound is taken to stay this crystal and to evaporate whole: melting, other crystal forms, the loss of a ligand and decomposition weren't calculated, so a value doesn't show that it can be sublimed. In a check against measurements, rev-vdW-DF2 met our marks for enthalpies and temperatures, but missed our mark for changes between like compounds. They're mostly halides, carbonyls, cyclopentadienyls and β-diketonates, with no amide or alkoxide. Some vibrations, single points and gases' shapes were redone after its first scores. On 69 measured crystals the enthalpy's mean error was 13% in rev-vdW-DF2, 13% in r²SCAN-D4, 19% in r²SCAN+rVV10 and 11% in PBE0-D4, with biases of +8%, +3%, +17% and +3%. Part of that is the measurements', as two of one compound differ by 13% on average, in the 39 that have several. In rev-vdW-DF2 the change between 92 like pairs was off by 14 kJ/mol (81% of its mean size), with the right sign in 40 of the 53 changes of 10 kJ/mol or more. On 29, the kelvins at which a measured pressure is reached were off by 8%, 12%, 8% and 12%, in that order of methods, and the pressures by a mean 1.0, 1.6, 1.0 and 1.7 powers of ten. For the 16 metal-organics, hypothetical packings included, log10 of the calculated pressure over the measured one averaged +1.2, +1.9, +0.1 and +2.4, and 9 M(acac)3's entropies of sublimation were 12 to 20% too high, which r²SCAN+rVV10's high enthalpies offset. Hypothetical packings were off by 24% in 25 enthalpies and 15% in 6 temperatures, in rev-vdW-DF2. The worst temperature, ZrBr4's, was off by -44%."], "members": [{"member": "Ti(C11H19O4)2(NEt2)2 in P-1, COD 7007228", "rev-vdW-DF2": 158.9, "r²SCAN-D4": 136.6, "r²SCAN+rVV10": 164.4, "PBE0-D4": 130.1}, {"member": "Zr(C11H19O4)2(NEt2)2 in P-1, hypothetical, packed as its analogue in COD 7203103", "rev-vdW-DF2": 170.7, "r²SCAN-D4": 147.8, "r²SCAN+rVV10": 176.2, "PBE0-D4": 140.4}, {"member": "Hf(C11H19O4)2(NEt2)2 in P-1, COD 7203103", "rev-vdW-DF2": 172.0, "r²SCAN-D4": 148.8, "r²SCAN+rVV10": 177.7, "PBE0-D4": 140.6}], "agreement": {"margin": 2.0, "all methods": {"on_each_member's_sign": {"agree": 3, "disagree": 0}, "on_each_pair's_order": {"agree": 2, "disagree": 0, "too_close_to_tell": 1}}, "r²SCAN-D4 against rev-vdW-DF2": {"on_each_member's_sign": {"agree": 3, "disagree": 0}, "on_each_pair's_order": {"agree": 2, "disagree": 0, "too_close_to_tell": 1}, "mean_difference": -22.8, "mean_absolute_difference_as_percent_of_the_mean_size": 13.6, "mean_absolute_difference_in_changes_between_members_as_percent_of_their_mean_size": 6.9}, "r²SCAN+rVV10 against rev-vdW-DF2": {"on_each_member's_sign": {"agree": 3, "disagree": 0}, "on_each_pair's_order": {"agree": 2, "disagree": 0, "too_close_to_tell": 1}, "mean_difference": 5.57, "mean_absolute_difference_as_percent_of_the_mean_size": 3.3, "mean_absolute_difference_in_changes_between_members_as_percent_of_their_mean_size": 1.5}, "PBE0-D4 against rev-vdW-DF2": {"on_each_member's_sign": {"agree": 3, "disagree": 0}, "on_each_pair's_order": {"agree": 2, "disagree": 0, "too_close_to_tell": 1}, "mean_difference": -30.2, "mean_absolute_difference_as_percent_of_the_mean_size": 18.0, "mean_absolute_difference_in_changes_between_members_as_percent_of_their_mean_size": 19.8}}}]}